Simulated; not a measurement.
{"what": "The passage of one HCl molecule from the gas through monolayer h-BN with a ten-atom hole (two fused rings) whose 8 rim atoms each carry one H.", "series": ["Gases through monolayer h-BN with a ten-atom hole (two fused rings) whose 8 rim atoms each carry one H (the gas changes)", "HCl through openings in monolayer h-BN (the opening changes)", "HCl through sheets with a ten-atom hole (two fused rings) whose 8 rim atoms each carry one H (the sheet changes)"], "method": "Plane-wave PAW DFT in VASP 6.6.1, with Gaussian smearing of 0.01 eV, and a correction of the energy for the cell's dipole. Structures, and every value that names no other method, are from r²SCAN+rVV10 on Γ alone, at its own lattice constant. Structures, paths and vibrations are on quicker settings (450 eV, coarser grids and softer datasets), and the values under energies are single points at 500 eV. At each minimum and top the next lower total moment was tried too. So was the next higher, if the free guest and the empty sheet have that much, if moments were opposed, or if the gap for turning a spin was under 1.2 eV. Where a low-lying state had two or more unpaired electrons on separate atoms, one start with those opposed was tried as well. The values of HSE06+D3(BJ), rev-vdW-DF2, RPBE+D3(0) are single points at those structures, from r²SCAN+rVV10's lowest spin state and any of another total within 0.4 eV, and not their own minima or saddles. D3 is added by the library dftd3, with no three-body term. The periodic cell is neutral, with one guest, and the sheet free-standing, with no substrate or field. Spin is collinear, with no spin–orbit coupling. Energies are static, with no zero-point or thermal terms, except where they say so.", "search": "The learned potential PET-MAD-S 1.6 proposed the structures. It relaxed the gas from 36 random places and turns within the sheet, each at a fixed height and within 3.3 Å of the defect's middle, and from ten above it. From 4 of the lowest of those in which the gas and the sheet stayed whole, it pulled the gas out to both sides, which gave 4 whole ways through. r²SCAN+rVV10 followed the lowest from end to end, by our own optimiser: each image was relaxed across the path, with a spring to its proposed place, and the saddles of any highest humps were then converged with no spring. A saddle's order was tested only in the gas's own vibrations. Minima were relaxed in r²SCAN+rVV10 with every atom free and the cell fixed. No way was tried on which the gas comes out in pieces or changes atoms with the sheet, and reactions weren't searched for, so a lower route or minimum may exist.", "lab_check": "This kind missed four of its five marks against measurements, in r²SCAN+rVV10, one of them only for want of two rates. The barriers out of bilayer silica's cage for Ar, Kr and Xe are 1% under, 11% over and 22% over those that we infer from release temperatures on Ru (Zhong et al., Adv. Funct. Mater. 29, 1806583), so their rise from Ar to Xe is 57% too steep. Ten wells on graphene are 19% deeper in all than values scaled from graphite's, and neon's twice as deep. Three wells' heights are within 4%. Of twelve measured limits on rates through perfect sheets, ten are met, and for two we have no rate. We found no measured barrier for a known vacancy, boundary or hole, so those are unchecked.", "known_errors": "The search can miss a lower path or minimum. Eight random cases were searched again, harder and from another seed: seven gave the same within 2 meV, and one a top 16% higher. In cells 1.8 times as large, three cases on graphene and h-BN had tops and wells within 7%. The other functionals are at the main one's lattice constant, so part of their spread is strain. In graphene and h-BN, RPBE gains about 0.8 eV for each Å by which the sheet's bonds lengthen in all, which can be most of a low barrier, and rev-vdW-DF2 a third of that. On the chalcogenides that turns the relaxations' noise into up to 0.01 eV, or all of helium's well. ", "definitions": "Energies count from the free, relaxed gas and the empty sheet, unless they say otherwise. The path runs from above the sheet to below it. A height is that of the gas's centre of mass over the sheet's middle plane, as that lies about the opening. A well is a minimum in which the gas is whole, and none of its atoms lies within 1.2 times their covalent radii's sum of one of the sheet's. A minimum that fails that test counts as bonded, but for a noble gas's. The energy that is simply called the well's is that of the lowest before the path's first hump, or where the faces are alike or, as here, a flat sheet buckles by under 0.3 Å, of any deeper one after its last, whose mirror image would come first. One within the opening is any between the first and last humps, and can lie outside the sheet. The contacts are the shortest, and the tightest for the atoms' covalent radii, and needn't be whole shells. An element's widening is the mean move, away from the gas and within the sheet's plane, of its atom that is nearest to the gas and any up to 0.3 Å further. A tilt is the angle of the line from its Cl to its H from the upward normal.", "empty_sheet": {"cell": "B43N43H8", "lattice_constant_A": 2.498, "faces_are_alike": false, "widest_straight_channel_radius_to_the_nuclei_A": 2.17, "buckling_A": 0.24, "cell_moment_muB": 0, "gap_between_the_cells_levels_at_Γ_eV": {"r²SCAN+rVV10": 4.91, "HSE06+D3(BJ)": 5.62}, "about": "This is the lowest form that was found from starts near the plain cut. One whose atoms have hopped to other sites could be lower.", "largest_move_as_the_opening_relaxed_A": 0.45}, "free_gas": {"bonds_A": ["Cl–H 1.276"], "moment_muB": 0}, "energies": {"top_over_the_free_gas_eV": {"r²SCAN+rVV10": 0.187, "HSE06+D3(BJ)": 0.304, "rev-vdW-DF2": 0.116, "RPBE+D3(0)": -0.068}, "well_over_the_free_gas_eV": {"r²SCAN+rVV10": -0.242, "HSE06+D3(BJ)": -0.207, "rev-vdW-DF2": -0.243, "RPBE+D3(0)": -0.294}, "well_before_the_top_over_the_free_gas_eV": {"r²SCAN+rVV10": -0.24, "HSE06+D3(BJ)": -0.213, "rev-vdW-DF2": -0.241, "RPBE+D3(0)": -0.271}, "top_over_the_well_eV": {"r²SCAN+rVV10": 0.43, "HSE06+D3(BJ)": 0.51, "rev-vdW-DF2": 0.36, "RPBE+D3(0)": 0.23}}, "agreement": {"top_over_the_free_gas": "The 4 functionals span 0.37 eV (199% of r²SCAN+rVV10's value), and differ in sign.", "well_over_the_free_gas": "The 4 functionals span 0.087 eV (36% of r²SCAN+rVV10's value), and agree on the sign.", "note": "At the top the sheet's bonds are 0.49 Å longer in all than when it is empty. By a fit across our cases, that alone lowers RPBE+D3(0)'s value by about 0.4 eV, as the sheet isn't at its own lattice constant, so the spread here isn't that of the fully relaxed methods."}, "the_gas's_vibrations_per_cm": {"about": "Harmonic, with the sheet held still, and negative where imaginary. Those under about 100 are within the noise.", "free": [2961], "at_the_top": [79, 142, 285, 332, 2822], "along_the_path": -79}, "what_zero_point_energy_would_add_to_the_top_eV": 0.043, "rates": {"about": "Passages a second through one opening, from the gas at 1 bar, by harmonic transition-state theory with no tunnelling: the prefactor times exp(−top/kT). The prefactor has the ideal gas's free energy, and its vibrations and zero-point energy, free and at the top, with the sheet held still and soft or imaginary modes taken as at least 50 cm⁻¹. It counts one saddle, however many alike there are, and assumes that the opening is empty, so it's rough, by a factor of ten or more. A method whose rate would exceed that at which the gas arrives at the channel is left out.", "at_25_C": {"the_gas's_entropy_J_per_mol_K": 187, "log10_of_arrivals_per_s": 8.6, "log10_of_the_prefactor_per_s": 4.9, "log10_of_the_rate_per_s": {"r²SCAN+rVV10": 1.7, "HSE06+D3(BJ)": -0.3, "rev-vdW-DF2": 2.9, "RPBE+D3(0)": 6.0}, "spread_in_decades": 6.3}, "at_400_C": {"the_gas's_entropy_J_per_mol_K": 211, "log10_of_arrivals_per_s": 8.4, "log10_of_the_prefactor_per_s": 5.4, "log10_of_the_rate_per_s": {"r²SCAN+rVV10": 4.0, "HSE06+D3(BJ)": 3.1, "rev-vdW-DF2": 4.5, "RPBE+D3(0)": 5.9}, "spread_in_decades": 2.8}}, "well_before_the_top": {"height_A": 2.55, "from_the_axis_A": 1.91, "tilt_degrees": 142, "own_bonds_A": ["Cl–H 1.302"], "closest_contacts_A": ["H to N 2.01"], "bader_charge_e": -0.05, "largest_move_of_a_sheet_atom_A": 0.41, "cell_moment_muB": 0, "gap_between_the_cells_levels_at_Γ_eV": {"r²SCAN+rVV10": 4.96, "HSE06+D3(BJ)": 5.67}}, "well_after_the_top": {"height_A": -1.85, "from_the_axis_A": 0.19, "tilt_degrees": 39, "own_bonds_A": ["Cl–H 1.289"], "closest_contacts_A": ["H to H 1.83", "H to B 2.55", "Cl to H 2.76", "Cl to H 2.81"], "bader_charge_e": -0.02, "largest_move_of_a_sheet_atom_A": 0.53, "cell_moment_muB": 0, "gap_between_the_cells_levels_at_Γ_eV": {"r²SCAN+rVV10": 4.71, "HSE06+D3(BJ)": 5.46}}, "top_of_the_path": {"height_A": -0.12, "from_the_axis_A": 0.11, "tilt_degrees": 71, "own_bonds_A": ["Cl–H 1.286"], "closest_contacts_A": ["Cl to H 2.52", "Cl to H 2.60", "H to N 2.32", "H to H 1.95", "Cl to H 2.72", "Cl to H 2.75"], "bader_charge_e": -0.01, "widening_A": {"H": 0.13, "N": 0.08}, "largest_move_of_a_sheet_atom_A": 1.3, "cell_moment_muB": 0, "gap_between_the_cells_levels_at_Γ_eV": {"r²SCAN+rVV10": 4.87, "HSE06+D3(BJ)": 5.6}, "energy_of_deforming_the_sheet_alone_eV": 0.25}, "path": {"about": "In r²SCAN+rVV10 on the quicker settings, with the smearing's entropy. Here energies count from the first image, in which the gas is already near the sheet, at about -0.07 eV from the free gas. The images include the saddles that were climbed. The others are only roughly relaxed, on springs, and can lie a few per cent over those. Of two humps that mirror each other only one was climbed.", "images_height_A": [3.88, 3.36, 2.81, 2.3, 1.95, 1.48, 0.98, 0.47, -0.12, -0.56, -0.96, -1.29, -1.77, -2.26, -2.81, -3.36, -3.9], "images_eV": [0.0, -0.06, -0.13, -0.16, -0.14, -0.08, 0.03, 0.15, 0.23, 0.15, 0.01, -0.12, -0.17, -0.15, -0.08, -0.01, 0.03], "images_tilt_degrees": [124, 127, 128, 124, 111, 101, 96, 88, 71, 39, 12, 26, 36, 38, 36, 35, 35], "saddles": [{"height_A": -0.12, "eV": 0.23}]}, "structures": {"about": "Cartesian positions in Å, from r²SCAN+rVV10, of the guest and then of 30 of the sheet's atoms about its way.", "cell": [[14.99, 8.654, 0.0], [-14.99, 8.654, 0.0], [0.0, 0.0, 14.0]], "empty": ["B 3.13 -1.81 -0.07", "N 4.38 -2.53 -0.04", "N 3.16 -0.39 -0.11", "B 4.37 0.36 -0.10", "N -3.14 1.81 0.05", "B -1.90 2.53 0.03", "N -1.88 3.96 0.00", "B -0.63 4.69 -0.02", "N 0.62 4.03 -0.05", "B 3.15 2.55 -0.13", "N 4.37 1.81 -0.11", "N 3.13 3.97 -0.09", "B -3.13 -3.97 0.08", "N -1.87 -4.70 0.07", "B -0.63 -4.00 0.05", "N 0.62 -4.69 0.02", "B 1.87 -3.96 -0.01", "N 1.91 -2.54 -0.06", "B -4.38 -1.80 0.08", "N -3.18 -2.55 0.11", "N -4.37 -0.35 0.08", "B -3.14 0.38 0.07", "H -0.63 -2.80 0.07", "H -2.31 -2.05 0.13", "H -2.08 -0.18 0.08", "H -0.88 1.89 0.03", "H 0.62 3.02 -0.07", "H 2.11 1.95 -0.18", "H 2.29 0.12 -0.13", "H 1.04 -2.04 -0.07"], "well_before_the_top": ["Cl 1.83 0.49 2.54", "H 2.49 0.04 1.52", "B 3.14 -1.82 -0.28", "N 4.38 -2.53 -0.17", "N 3.16 -0.39 -0.32", "B 4.38 0.37 -0.26", "N -3.14 1.81 0.22", "B -1.90 2.53 0.21", "N -1.88 3.96 0.17", "B -0.62 4.69 0.12", "N 0.63 4.02 0.08", "B 3.15 2.55 -0.26", "N 4.38 1.82 -0.25", "N 3.13 3.97 -0.11", "B -3.13 -3.97 0.08", "N -1.87 -4.69 0.02", "B -0.63 -4.00 -0.06", "N 0.62 -4.69 -0.11", "B 1.87 -3.97 -0.18", "N 1.92 -2.55 -0.31", "B -4.38 -1.80 0.16", "N -3.18 -2.55 0.16", "N -4.37 -0.35 0.19", "B -3.14 0.38 0.23", "H -0.63 -2.80 -0.10", "H -2.31 -2.05 0.18", "H -2.08 -0.18 0.27", "H -0.89 1.89 0.25", "H 0.63 3.01 0.12", "H 2.12 1.97 -0.42", "H 2.31 0.11 -0.53", "H 1.05 -2.05 -0.34"], "well_after_the_top": ["Cl -0.17 0.04 -1.90", "H -0.97 0.16 -0.90", "B 3.14 -1.81 -0.41", "N 4.39 -2.53 -0.27", "N 3.18 -0.39 -0.46", "B 4.37 0.36 -0.30", "N -3.15 1.82 0.37", "B -1.91 2.54 0.41", "N -1.88 3.96 0.29", "B -0.62 4.69 0.20", "N 0.62 4.02 0.15", "B 3.15 2.54 -0.15", "N 4.37 1.81 -0.21", "N 3.13 3.96 -0.04", "B -3.13 -3.97 0.05", "N -1.87 -4.69 -0.04", "B -0.63 -4.00 -0.14", "N 0.62 -4.69 -0.21", "B 1.88 -3.97 -0.30", "N 1.93 -2.56 -0.47", "B -4.38 -1.81 0.19", "N -3.17 -2.55 0.15", "N -4.37 -0.35 0.27", "B -3.16 0.39 0.39", "H -0.63 -2.80 -0.17", "H -2.30 -2.06 0.18", "H -2.10 -0.17 0.50", "H -0.90 1.91 0.56", "H 0.63 3.02 0.17", "H 2.11 1.94 -0.18", "H 2.30 0.10 -0.56", "H 1.06 -2.05 -0.58"], "top_of_the_path": ["Cl 0.05 -0.06 -0.12", "H 0.84 -0.98 0.30", "B 3.18 -1.83 -0.80", "N 4.41 -2.54 -0.51", "N 3.23 -0.41 -0.91", "B 4.40 0.36 -0.60", "N -3.19 1.84 0.82", "B -1.96 2.59 0.92", "N -1.90 3.98 0.57", "B -0.63 4.69 0.39", "N 0.62 4.01 0.31", "B 3.15 2.54 -0.32", "N 4.38 1.81 -0.43", "N 3.12 3.95 -0.08", "B -3.11 -3.95 0.11", "N -1.86 -4.68 -0.08", "B -0.62 -4.00 -0.32", "N 0.62 -4.70 -0.43", "B 1.89 -3.99 -0.59", "N 1.97 -2.60 -0.91", "B -4.38 -1.79 0.41", "N -3.16 -2.54 0.32", "N -4.40 -0.34 0.59", "B -3.23 0.41 0.95", "H -0.63 -2.81 -0.43", "H -2.29 -2.03 0.38", "H -2.26 -0.16 1.37", "H -0.98 2.02 1.30", "H 0.62 3.00 0.38", "H 2.12 1.95 -0.43", "H 2.38 0.10 -1.08", "H 1.12 -2.15 -1.23"]}, "run_times": ["r²SCAN+rVV10 relaxations of the perfect sheet's unit in VASP, at eight lattice constants (2 atoms): 412 s on 8 vCPUs (AMD EPYC).", "starting structures, relaxed by the learned potential PET-MAD-S 1.6, 2 runs (94 atoms): 77 to 302 s each on 4 vCPUs (AMD EPYC, Intel Xeon).", "r²SCAN+rVV10 relaxation in VASP, with any trials of other spin states, 10 runs (94 to 96 atoms): 307 to 3,980 s each on 16 vCPUs (AMD EPYC, Intel Xeon).", "r²SCAN+rVV10 relaxation in VASP, with any trials of other spin states (2 atoms): 515 s on 8 vCPUs (AMD EPYC).", "a search for resting places and paths, by the learned potential PET-MAD-S 1.6 (96 atoms): 1,327 s on 8 vCPUs (AMD EPYC).", "r²SCAN+rVV10 relaxation of one image across its path, in VASP, 17 runs (96 atoms): 186 to 822 s each on 16 vCPUs (AMD EPYC, Intel Xeon).", "r²SCAN+rVV10 search for a saddle in VASP, with the guest's vibrations and any trials of other spin states there (96 atoms): 2,384 s on 16 vCPUs (AMD EPYC).", "single points in VASP, with any trials of other spin states, by r²SCAN+rVV10, rev-vdW-DF2, RPBE+D3(0), 4 runs (94 to 96 atoms): 803 to 971 s each on 16 vCPUs (AMD EPYC).", "single points in VASP, with any trials of other spin states, by r²SCAN+rVV10, HSE06+D3(BJ), 4 runs (94 to 96 atoms): 425 to 676 s each on 32 vCPUs (AMD EPYC, Intel Xeon).", "single points in VASP, with any trials of other spin states, by r²SCAN+rVV10 (94 atoms): 415 s on 16 vCPUs (AMD EPYC).", "the guest's vibrations by finite differences, in r²SCAN+rVV10, in VASP (2 atoms): 434 s on 8 vCPUs (AMD EPYC).", "single points in VASP, with any trials of other spin states, by r²SCAN+rVV10, rev-vdW-DF2, RPBE+D3(0) (2 atoms): 226 s on 8 vCPUs (AMD EPYC).", "single points in VASP, with any trials of other spin states, by r²SCAN+rVV10, HSE06+D3(BJ) (2 atoms): 171 s on 8 vCPUs (AMD EPYC).", "single points in VASP, with any trials of other spin states, by r²SCAN+rVV10 (2 atoms): 54 s on 8 vCPUs (AMD EPYC)."]}